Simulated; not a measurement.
{"formula": "CdPaBr6", "space_group": "C2/m", "property": "magnetic ground state among collinear orders", "method": {"name": "r²SCAN+rVV10", "program": "dft", "known_error": "On compounds of Ce, Yb and the actinides in our tests, it told rightly whether a magnet has a net moment or is an antiferromagnet in 29 of 41, and gave moments to 30 of 43 that have no magnetic order. Its competing phases and elements may have used any of our builds. Put on one zero, their energies agreed within 0.13 meV per atom in nine of ten, but about one magnetic run in fifty ended in another state."}, "notes": ["The moments are spins alone, and a site's is that within a sphere whose radius is about 0.4 of its atom's shortest bond.", "The values with spin–orbit coupling rest on a further run, with no atom moved and the spins started along c. All the others leave it out.", "Few compounds of Pa have been made, so a missing competing phase is likelier than usual.", "A partly filled 5f shell has several states in r²SCAN, and a calculation can end in one that is up to 0.1 eV per atom above the lowest, with another gap and another ranking of the magnetic orders.", "The moments on protactinium are the spins alone, without the orbital moment, which opposes the spin and is usually as large or larger. The real moments on protactinium, and their order, may be quite different, or they may vanish.", "r²SCAN puts the filled 5f levels of protactinium too high and the empty ones too low, so the real gap may be much wider than r²SCAN's, as it was by 1.5 to 2 eV in our tests of three dioxides.", "With spin–orbit coupling a gap in r²SCAN+rVV10 is usually too narrow, so it needn't be nearer the real one than the gap without."], "caution": "Some of these results are doubtful; see the notes after them.", "values": {"magnetic_order": "ferromagnetic", "kind_of_order_is_decided_in_this_method": false, "net_moment_μB_per_formula_unit": 1.0, "magnetisation_T": 0.044, "site_moments_μB": {"Pa": 0.97}, "with_spin_orbit": {"sizes_of_spin_moments_μB": {"Pa": 0.89}, "net_spin_moment_μB_per_formula_unit": 0.93}, "without_it_on_the_same_k_points": {"sizes_of_spin_moments_μB": {"Pa": 0.97}, "net_spin_moment_μB_per_formula_unit": 1.0}}, "structure": {"cell": {"a": 6.867, "b": 11.775, "c": 6.87, "beta": 109.32}, "sites": [["Cd", "2a", 0, 0, 0], ["Pa", "2d", 0, 0.5, 0.5], ["Br", "4i", 0.2532, 0, 0.7474], ["Br", "8j", 0.2435, 0.1662, 0.2442]], "relaxed_in": "r²SCAN+rVV10", "starting_structure": "a calculated one from the Alexandria database"}, "ground_state": {"method": "r²SCAN+rVV10", "program": "dft", "energy_above_hull_meV_per_atom": 42}, "notes_on_the_results": {"notes": ["The lowest orders that were compared lie within 1 meV per magnetic atom of each other, so in this method the crystal would order only below about 10 K, if at all, unless other pairs of spins couple more strongly.", "The magnetic order is undecided, since the lowest states are too close to rank with confidence. One of them has opposed spins and no net moment, and the values are for another.", "This is the lowest state found from 11 collinear starts. With the full k-points, and relaxed only where that promised a gain, the best other state, in which the share of Pa–Pa pairs that are opposed is none at 6.82 Å and half at 6.87 Å, lies within 0.1 meV per Pa of it. The gap depends on the order: in r²SCAN+rVV10 and on the same k-points, another state, with opposed spins and no net moment, has a gap that is 0.09 eV wider."]}}